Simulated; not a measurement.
{"formula": "Ti4O7", "space_group": "P1", "property": "magnetic ordering temperature, exchange couplings and magnons", "method": {"name": "r²SCAN+U (U = 1.4 eV on Ti) fit to collinear orders' energies, with a classical Monte Carlo", "program": "The DFT code and UppASD 6.0.2", "known_error": "On oxides and fluorides with a U it was mostly too low, and came within a quarter of the measured ordering temperature for 7 of 9 in our first test but only 1 of 11 in a second, where it gave 0.1 to 2 times the measured one, and it was far too high for a ferromagnetic iodide."}, "notes": ["These values belong to the calculated collinear order, which may well not be the real one, and another order would have others.", "The couplings are from the energies of collinear orders, with the relaxed crystal held. 22 runs were made, in cells of up to 88 atoms. The k-meshes have 24 to 48 points.", "The model leaves out anisotropy, which can hold a collinear order against a small gain.", "The Curie–Weiss temperature is much rougher than an ordering temperature, and can have the wrong sign where couplings compete.", "A coupling's neighbours are the number of such pairs that an atom of its first site has, on average.", "With the same couplings, quantum spins S would have mean-field and Curie–Weiss temperatures (S + 1)/S times as large as these classical ones.", "With a U the couplings and magnons may still be too strong. Classical spins order too low, which can hide that in the temperature.", "An element's sites are numbered as they come in the structure.", "The remaining notes are on the crystal's structure and ground state.", "r²SCAN+U can choose the wrong magnetic order, or give one to a crystal that really has none.", "A U can give moments to a compound with one d electron that really has none, as it does the metal SrVO₃, and VO₂, whose ions really pair.", "With a U, an order of the d orbitals can distort a crystal far more than it really does."], "caution": "Some of these results are doubtful; see the notes after them.", "structure": {"cell": {"a": 5.651, "b": 6.948, "c": 7.138, "alpha": 63.92, "beta": 71.25, "gamma": 75.47}, "sites": [["Ti", "1a", 0, 0, 0], ["Ti", "1a", 0.0019, 0.9982, 0.5052], ["Ti", "1a", 0.4323, 0.7323, 0.3201], ["Ti", "1a", 0.4498, 0.7482, 0.8139], ["Ti", "1a", 0.5157, 0.2787, 0.6556], ["Ti", "1a", 0.5365, 0.2651, 0.1543], ["Ti", "1a", 0.8978, 0.4734, 0.6713], ["Ti", "1a", 0.9143, 0.467, 0.1715], ["O", "1a", 0.0903, 0.701, 0.4903], ["O", "1a", 0.1259, 0.8873, 0.7602], ["O", "1a", 0.176, 0.2583, 0.7915], ["O", "1a", 0.2561, 0.4642, 0.0498], ["O", "1a", 0.3323, 0.8284, 0.0657], ["O", "1a", 0.3738, 0.0242, 0.3201], ["O", "1a", 0.5115, 0.4273, 0.3369], ["O", "1a", 0.5412, 0.5962, 0.6147], ["O", "1a", 0.6303, 0.9782, 0.6531], ["O", "1a", 0.6876, 0.2038, 0.8976], ["O", "1a", 0.7431, 0.5399, 0.9384], ["O", "1a", 0.802, 0.7434, 0.1792], ["O", "1a", 0.8828, 0.1532, 0.2176], ["O", "1a", 0.9146, 0.3208, 0.4752]], "relaxed_in": "r²SCAN+U (U = 1.4 eV on Ti)", "starting_structure": "a measured one from the Crystallography Open Database"}, "values": {"neel_temperature_K": null, "mean_field_temperature_K": null, "curie_weiss_temperature_K": 30, "model_keeps_the_order": false, "magnon_bandwidth_meV": null, "mean_spins_with_what_they_induce_μB": {"Ti7": 1.0, "Ti5": 1.0, "Ti1": 1.0, "Ti2": 1.0}, "chief_couplings": [{"pair": "Ti7–Ti5", "distance_Å": 2.87, "neighbours": 1, "spins": "opposed", "J_meV": -5.33}, {"pair": "Ti7–Ti5", "distance_Å": 3.4, "neighbours": 1, "spins": "parallel", "J_meV": 4.13}, {"pair": "Ti7–Ti5", "distance_Å": 5.43, "neighbours": 1, "spins": "parallel", "J_meV": 3.15}, {"pair": "Ti5–Ti2", "distance_Å": 3.12, "neighbours": 1, "spins": "parallel", "J_meV": 3.27}, {"pair": "Ti5–Ti2", "distance_Å": 4.96, "neighbours": 1, "spins": "parallel", "J_meV": 1.06}, {"pair": "Ti5–Ti2", "distance_Å": 5.49, "neighbours": 1, "spins": "parallel", "J_meV": -1.34}, {"pair": "Ti7–Ti1", "distance_Å": 3.13, "neighbours": 1, "spins": "opposed", "J_meV": -4.51}, {"pair": "Ti7–Ti1", "distance_Å": 5.36, "neighbours": 1, "spins": "parallel", "J_meV": -0.67}, {"pair": "Ti7–Ti2", "distance_Å": 3.45, "neighbours": 1, "spins": "parallel", "J_meV": 3.41}, {"pair": "Ti7–Ti2", "distance_Å": 3.83, "neighbours": 1, "spins": "opposed", "J_meV": 1.77}, {"pair": "Ti5–Ti1", "distance_Å": 3.51, "neighbours": 1, "spins": "opposed", "J_meV": 1.86}, {"pair": "Ti5–Ti1", "distance_Å": 3.84, "neighbours": 1, "spins": "parallel", "J_meV": 4.98}, {"pair": "Ti1–Ti2", "distance_Å": 3.53, "neighbours": 1, "spins": "parallel", "J_meV": 2.46}, {"pair": "Ti1–Ti2", "distance_Å": 3.6, "neighbours": 1, "spins": "opposed", "J_meV": 1.0}]}, "measured": ["Measured on Ti4O7 (P-1): Curie-Weiss temperature -28.84 K (single crystal, Curie-Weiss fit with temperature-independent term, above the transition up to 500 K, magnetic susceptibility).", "Measured on Ti4O7 (P-1): Curie-Weiss temperature -28.84 K (single crystal, Curie-Weiss fit above the transition up to 500 K, with temperature-independent term, magnetic susceptibility)."], "ground_state": {"method": "r²SCAN+U", "program": "dft", "energy_above_hull_meV_per_atom": 0, "magnetic_order": "antiferromagnetic"}, "notes_on_the_results": {"notes": ["They are fitted to E = −Σ J e·e over pairs of unit vectors, so a positive J favours parallel spins. There are 16 couplings, out to 5.5 Å, which take in those of longer bonds. Of the couplings, 2 are too small to tell from none, and taken as none. The fit misses the energies by 0.28 meV per spin, where those energies span 11 meV per spin. So large a misfit could hide weak couplings that matter, so the results are rough.", "All of one atom's couplings add up to: Ti7 +18.1, Ti5 +18.7, Ti1 +8.41, Ti2 +6.08 meV. In such a sum each counts as positive where it favours this order. In the model, parallel spins lie 2.6 meV per spin above this order, with the structure held.", "Cooled in UppASD, the model ends in another collinear order, 1.2 meV per spin below this order. That gain is 15.4% of the cooled state's energy. In that state the Ti1–Ti2 pairs at 3.60 Å that are opposed in this order have a mean cosine of +1.00, and the Ti5–Ti2 pairs at 5.49 Å that are parallel in this order have a mean cosine of −1.00.", "In a classical Monte Carlo (UppASD) the cooled state orders at 32 K, against 64 K in mean field. Since that state isn't the collinear order that was calculated, neither of its temperatures is given as a value.", "The remaining notes are on the crystal's structure and ground state.", "The crystal's relaxation began in space group P-1 with 22 atoms in the primitive cell, and didn't keep that symmetry.", "Learned potentials relaxed some other structures of this formula and put them higher, and DFT didn't calculate them, so one may still be lower."]}, "run_times": {"this_property": ["r²SCAN+U single point, 22 runs (spin-polarised): from 1.9 min (44 atoms, 48 k-points) to 16 min (88 atoms, 24 k-points) on 16 vCPUs (AMD EPYC), summing to 2.2 h.", "UppASD, classical Heisenberg Monte Carlo temperature scan with the model's ground state (8 spins and 28 couplings per cell, supercells of some thousands of spins): 42 s on 16 vCPUs (AMD EPYC).", "Together these used 35 vCPU-hours."]}}